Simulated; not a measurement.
{"material": "Fd-3m LaRh₂(110) on Fd-3m TiW(110) [bcc (110)]", "family": "joints between two conductors", "design": {"substrate": "TiW", "film": "LaRh2", "fit": 1}, "method": "One abrupt interface between two stoichiometric slabs in vacuum, at 0 K, with the film strained to the substrate. Indices are on the axes of each space group's standard setting. Each crystal was relaxed beforehand in r²SCAN+rVV10 in VASP. The learned potential PET-MAD ranked its faces and endings, and with D3 chose the arrangement, and but for magnetic metals and some other magnets set the film's thinning and inner displacements and each slab's far face, which DFT holds as they are. r²SCAN+rVV10 in our DFT code (PAW, 480 eV, dipole correction) relaxed up to 6 Å on each side of the interface, and the same atoms of each slab alone, for up to three pairs of endings. The values are those of the pair with the highest work of separation less the cost of its two cuts, which is the potential's less what the bare slabs gain in DFT.", "check_against_measurements": {"summary": "The works were compared with published values for 30 pairs. The 6 pairs of solid elements, whose values rest on estimated surface energies, were 0.27 J/m² off (root mean square), but the 24 of a metal on a carbide, nitride or boride, mostly measured as liquid drops and then raised by 28% (the median by which the solid metals' calculated surface energies exceed their liquids' measured surface tensions), were 1.3 J/m² too high on average, and their differences hardly beat predicting none (1.15 against 1.26 J/m²). The work functions of 41 faces, nearly all of elements, were 0.31 eV off, and 0.11 eV too low on average. Works between other compounds, and the distance, are unchecked. About a fifth of the library was added after this comparison: most of its magnets, ordered alloys and semimetals, every crystal of over 24 atoms, and those with Pr, Nd or a noble gas.", "properties": {"work of separation": {"bar": "missed, with an error in a change of 1.18 J/m², against a bar of 0.45 and 1.44 for predicting no change", "least_change_taken_as_resolved": "1.45 J/m²"}, "contact potential": {"bar": "missed, with an error in a change of 0.41 eV, against a bar of 0.30 and 0.82 for predicting no change", "least_change_taken_as_resolved": "0.45 eV"}}}, "warnings": ["TiW is a small ordered cell, which stands for a crystal whose mixed atoms are usually disordered.", "Nothing tests how far the two crystals would react in time, or whether this interface could be grown. Other faces, endings or oxygen contents can give very different values."], "substrate": {"formula": "TiW", "space_group": "Fd-3m", "lattice_lengths_A": [6.341, 6.341, 6.341], "face": "(110)", "cells_in_the_ending": 1, "outer_planes_before_relaxing": "Ti₂W₂, Ti₂W₂ at 2.2 Å", "on_the_relaxed_bare_face": "each element's outermost atom lies at a depth of 0.0 Å for Ti and 0.2 Å for W", "bare_work_function_eV": 4.63}, "film": {"formula": "LaRh2", "space_group": "Fd-3m", "lattice_lengths_A": [7.628, 7.628, 7.628], "face": "(110)", "cells_in_the_ending": 1, "outer_planes_before_relaxing": "Rh₂, La₂Rh₂ at 1.3 Å, Rh₂ at 2.7 Å", "on_the_relaxed_bare_face": "each element's outermost atom lies at a depth of 0.0 Å for Rh and 0.8 Å for La", "note": "The lattice lengths are the unstrained crystal's, and the bare levels the strained film's.", "bare_work_function_eV": 3.89}, "fit": "2 cells of LaRh₂(110) on 3 of TiW(110), with [001] along [1-1-2], in 85.3 Å² and 132 atoms; the film is strained by +1.8% and +1.8% in the plane and −1.6% along its normal", "values": {"work_of_separation_J_per_m2": 4.4, "shortest_distance_across_A": 2.3, "contact_potential_eV": -0.74}, "standard_errors": {}, "definitions": {"work_of_separation_J_per_m2": "The energy to part the interface into two relaxed slabs, with the film still strained.", "shortest_distance_across_A": "The shortest distance between an atom of the substrate and one of the film.", "contact_potential_eV": "The film's work function less the substrate's, on the bare faces that join."}, "search": ["the learned potential PET-MAD, with D3's dispersion, relaxed 30 placings of 3 pairs of endings, and has a work of separation of 4.60 J/m² for this one", "TiW ends, before relaxing and in one cell of its face, in Ti₂W₂, Ti₂W₂ at 2.2 Å", "LaRh₂ ends, before relaxing and in one cell of its face, in Rh₂, La₂Rh₂ at 1.3 Å, Rh₂ at 2.7 Å", "TiW's indices are on its ordered cell's axes, and its (110) is the (110) face of its parent bcc"], "other_endings": ["in the same DFT with LaRh₂ ending in Rh, La₂Rh₂ at 1.3 Å, Rh₂ at 2.7 Å (the cut goes through a plane of Rh₂, and leaves it partly filled, with Rh), which ranks 0.56 J/m² behind: contact potential −1.03 eV and work of separation 3.81 J/m², with a bare work function of 3.59 eV for LaRh₂ and Rh–Ti nearest across (its joined cell's furthest atom, of Rh, moved 0.64 Å)", "in the same DFT with LaRh₂ ending in La₂Rh₂, Rh₂ at 1.3 Å, La₂Rh₂ at 2.7 Å, which ranks 1.12 J/m² behind: contact potential −1.69 eV and work of separation 3.28 J/m², with a bare work function of 2.94 eV for LaRh₂ and Rh–Ti nearest across (its joined cell's furthest atom, of Ti, moved 0.51 Å)"], "bonding": "shortest distance across 2.30 Å (Rh–Ti, the film's atom first); contacts within 1.17 times their covalent radii and 0.7 Å of both atoms' shortest: Rh–Ti 16.4 per nm² at 2.30–2.92 Å, Rh–W 16.4 per nm² at 2.43–3.24 Å, La–Ti 2.3 per nm² at 3.28–3.38 Å, La–W 4.7 per nm² at 3.37–3.59 Å", "structure": {"cell_A": [[4.484, 6.341, 0.0], [-8.968, 6.341, 0.0], [0.0, 0.0, 38.4]], "symbols": "Ti Ti W W Ti Ti W W Ti Ti W W Ti Ti W W Ti Ti W W Ti Ti W W Ti Ti W W Ti Ti W W Ti Ti W W Ti Ti W W Ti Ti W W Ti Ti W W Ti Ti W W Ti Ti W W Ti Ti W W Ti Ti W W Ti Ti W W Ti Ti W W La La Rh Rh Rh Rh La La Rh Rh Rh Rh La La Rh Rh Rh Rh La La Rh Rh Rh Rh La La Rh Rh Rh Rh La La Rh Rh Rh Rh La La Rh Rh Rh Rh La La Rh Rh Rh Rh La La Rh Rh Rh Rh La La Rh Rh Rh Rh", "substrate_atoms": 72, "positions_from_the_learned_potential_A": [[-4.48, 11.12, 6.85], [-2.24, 9.49, 6.84], [-2.24, 6.34, 7.02], [-4.48, 7.92, 7.03], [-2.24, 7.93, 9.13], [-4.48, 6.34, 9.13], [-4.49, 9.52, 9.09], [-2.24, 11.09, 9.09], [-4.48, 11.1, 11.35], [-2.24, 9.51, 11.35], [-2.24, 6.34, 11.35], [-4.48, 7.93, 11.35], [-2.24, 7.93, 13.6], [-4.48, 6.34, 13.59], [-4.48, 9.51, 13.58], [-6.72, 4.76, 13.59], [-4.49, 11.1, 15.79], [-2.24, 9.53, 15.85], [-2.22, 6.34, 15.86], [-4.47, 7.92, 15.82], [-2.24, 7.94, 18.11], [-4.45, 6.22, 18.04], [-4.47, 9.56, 17.97], [-6.73, 4.8, 18.07], [0.0, 4.78, 6.85], [-6.72, 9.49, 6.84], [-6.72, 6.34, 7.02], [-0.0, 1.57, 7.03], [-6.73, 7.93, 9.13], [-4.48, 12.68, 9.13], [-0.0, 3.18, 9.09], [2.24, 4.75, 9.09], [0.0, 4.76, 11.35], [2.24, 3.17, 11.35], [-6.73, 6.34, 11.35], [0.0, 1.59, 11.35], [-6.72, 7.93, 13.6], [-4.48, 12.68, 13.58], [0.0, 3.17, 13.57], [2.24, 4.75, 13.58], [0.02, 4.76, 15.8], [-6.71, 9.47, 15.85], [-6.72, 6.34, 15.86], [0.01, 1.58, 15.79], [-6.71, 7.85, 18.24], [-0.03, 0.08, 17.99], [0.03, 3.13, 17.94], [2.26, 4.72, 17.96], [-4.48, 4.78, 6.85], [-2.24, 3.15, 6.84], [2.24, 6.34, 7.02], [-0.0, 7.92, 7.03], [-2.24, 1.59, 9.13], [-0.0, 6.34, 9.13], [-4.49, 3.18, 9.09], [-2.24, 4.75, 9.09], [-4.48, 4.76, 11.35], [-2.24, 3.17, 11.35], [2.24, 6.34, 11.35], [-0.0, 7.93, 11.35], [-2.25, 1.59, 13.6], [0.0, 6.35, 13.59], [-0.0, 9.51, 13.57], [-2.24, 4.76, 13.59], [-4.48, 4.76, 15.78], [-2.23, 3.17, 15.85], [2.24, 6.35, 15.85], [-0.0, 7.94, 15.82], [-2.25, 1.69, 18.21], [0.01, 6.31, 18.08], [-4.5, 3.27, 17.95], [-2.21, 4.7, 18.03], [-2.6, 9.8, 31.56], [-6.31, 9.32, 31.53], [0.04, 1.6, 31.31], [-6.69, 6.36, 31.32], [-4.47, 11.87, 30.27], [-4.42, 7.19, 30.28], [-7.26, 7.92, 28.78], [-6.11, 4.79, 28.78], [-4.44, 9.53, 28.97], [2.28, 4.78, 28.97], [-4.43, 7.17, 27.62], [-4.46, 11.89, 27.61], [-2.78, 9.51, 26.25], [-6.12, 9.55, 26.25], [0.04, 1.61, 26.25], [-6.69, 6.36, 26.25], [-4.45, 11.91, 24.93], [-4.45, 7.16, 24.93], [-7.28, 7.88, 23.62], [-6.09, 4.85, 23.65], [-4.44, 9.54, 23.59], [2.28, 4.77, 23.61], [-4.59, 7.03, 22.29], [-4.3, 12.05, 22.3], [-2.53, 9.64, 21.05], [-6.34, 9.49, 21.05], [0.06, 1.59, 20.16], [-6.68, 6.36, 20.42], [-4.5, 11.38, 19.85], [-4.38, 7.73, 19.81], [1.88, 6.63, 31.56], [-1.83, 6.15, 31.53], [-4.44, 4.77, 31.31], [-2.2, 3.19, 31.32], [0.02, 8.7, 30.27], [0.06, 4.02, 30.28], [-2.78, 4.75, 28.78], [-1.63, 1.62, 28.78], [0.04, 6.36, 28.97], [-2.2, 7.95, 28.97], [0.05, 4.0, 27.62], [0.02, 8.72, 27.61], [1.71, 6.34, 26.25], [-1.63, 6.38, 26.25], [-4.45, 4.78, 26.25], [-2.2, 3.19, 26.25], [0.04, 8.74, 24.93], [0.04, 3.99, 24.93], [-2.82, 4.69, 23.67], [-1.6, 1.67, 23.64], [0.03, 6.36, 23.6], [-2.21, 7.95, 23.61], [-0.1, 3.84, 22.31], [0.16, 8.84, 22.29], [1.95, 6.43, 21.08], [-1.96, 6.21, 21.07], [-4.48, 4.77, 20.27], [-2.23, 3.15, 20.32], [-0.13, 8.09, 19.85], [0.1, 4.59, 19.9]], "relaxed_positions_A": [[-4.48, 11.12, 6.85], [-2.24, 9.49, 6.84], [-2.24, 6.34, 7.02], [-4.48, 7.92, 7.03], [-2.24, 7.93, 9.13], [-4.48, 6.34, 9.13], [-4.49, 9.52, 9.09], [-2.24, 11.09, 9.09], [-4.48, 11.1, 11.35], [-2.24, 9.51, 11.35], [-2.24, 6.34, 11.35], [-4.48, 7.93, 11.35], [-2.25, 7.92, 13.6], [-4.48, 6.34, 13.6], [-4.49, 9.51, 13.57], [-6.73, 4.75, 13.57], [-4.49, 11.08, 15.78], [-2.24, 9.52, 15.82], [-2.23, 6.35, 15.84], [-4.48, 7.92, 15.82], [-2.25, 7.98, 18.12], [-4.45, 6.21, 18.02], [-4.48, 9.56, 17.98], [-6.75, 4.77, 18.03], [0.0, 4.78, 6.85], [-6.72, 9.49, 6.84], [-6.72, 6.34, 7.02], [-0.0, 1.57, 7.03], [-6.73, 7.93, 9.13], [-4.48, 12.68, 9.13], [-0.0, 3.18, 9.09], [2.24, 4.75, 9.09], [0.0, 4.76, 11.35], [2.24, 3.17, 11.35], [-6.73, 6.34, 11.35], [0.0, 1.59, 11.35], [-6.72, 7.92, 13.59], [-4.48, 12.69, 13.59], [0.0, 3.18, 13.56], [2.25, 4.75, 13.57], [0.02, 4.78, 15.8], [-6.72, 9.47, 15.85], [-6.72, 6.33, 15.85], [-0.0, 1.58, 15.78], [-6.71, 7.84, 18.24], [-0.03, 0.04, 17.97], [0.04, 3.14, 17.89], [2.24, 4.7, 17.96], [-4.48, 4.78, 6.85], [-2.24, 3.15, 6.84], [2.24, 6.34, 7.02], [-0.0, 7.92, 7.03], [-2.24, 1.59, 9.13], [-0.0, 6.34, 9.13], [-4.49, 3.18, 9.09], [-2.24, 4.75, 9.09], [-4.48, 4.76, 11.35], [-2.24, 3.17, 11.35], [2.24, 6.34, 11.35], [0.0, 7.93, 11.35], [-2.25, 1.59, 13.6], [0.02, 6.35, 13.61], [-0.01, 9.52, 13.56], [-2.23, 4.76, 13.58], [-4.49, 4.77, 15.74], [-2.25, 3.2, 15.87], [2.24, 6.35, 15.85], [-0.0, 7.93, 15.82], [-2.24, 1.72, 18.27], [-0.0, 6.3, 18.11], [-4.52, 3.28, 17.91], [-2.22, 4.68, 18.0], [-2.6, 9.79, 31.57], [-6.31, 9.3, 31.54], [0.04, 1.58, 31.33], [-6.69, 6.34, 31.33], [-4.47, 11.86, 30.29], [-4.42, 7.17, 30.29], [-7.26, 7.91, 28.8], [-6.11, 4.78, 28.79], [-4.44, 9.52, 28.98], [2.28, 4.76, 28.98], [-4.43, 7.16, 27.63], [-4.46, 11.87, 27.63], [-2.78, 9.5, 26.26], [-6.12, 9.53, 26.27], [0.04, 1.59, 26.26], [-6.69, 6.34, 26.26], [-4.45, 11.89, 24.94], [-4.45, 7.14, 24.94], [-7.28, 7.86, 23.66], [-6.07, 4.83, 23.66], [-4.44, 9.52, 23.59], [2.28, 4.76, 23.59], [-4.58, 7.03, 22.31], [-4.27, 12.08, 22.34], [-2.55, 9.65, 21.05], [-6.33, 9.46, 21.07], [0.04, 1.6, 20.09], [-6.7, 6.37, 20.37], [-4.54, 11.42, 19.87], [-4.4, 7.67, 19.8], [1.88, 6.62, 31.57], [-1.83, 6.13, 31.54], [-4.44, 4.75, 31.33], [-2.2, 3.17, 31.33], [0.02, 8.69, 30.29], [0.06, 4.0, 30.29], [-2.78, 4.74, 28.8], [-1.63, 1.61, 28.79], [0.04, 6.35, 28.98], [-2.2, 7.93, 28.98], [0.05, 3.98, 27.63], [0.02, 8.7, 27.63], [1.71, 6.33, 26.26], [-1.63, 6.36, 26.27], [-4.45, 4.76, 26.26], [-2.2, 3.17, 26.26], [0.04, 8.72, 24.94], [0.04, 3.97, 24.94], [-2.82, 4.68, 23.7], [-1.6, 1.65, 23.67], [0.02, 6.34, 23.61], [-2.21, 7.93, 23.6], [-0.13, 3.78, 22.35], [0.16, 8.82, 22.32], [1.91, 6.4, 21.1], [-1.96, 6.18, 21.05], [-4.49, 4.72, 20.32], [-2.24, 3.11, 20.4], [-0.08, 8.15, 19.85], [0.04, 4.51, 19.92]], "largest_force_eV_per_A": 0.062}, "run_times": ["structure search with the learned potential PET-MAD and D3 (132 atoms): 208 s on 16 vCPUs (Intel Xeon).", "r²SCAN+rVV10 relaxation of a slab in our DFT code, 7 runs (60 to 132 atoms): 96 to 601 s each on 16 vCPUs (Intel Xeon).", "r²SCAN+rVV10 single point of a slab in our DFT code, 3 runs (132 atoms): 283 to 295 s each on 60 vCPUs (AMD EPYC, Intel Xeon).", "r²SCAN+rVV10 single point of a slab in our DFT code, 4 runs (60 to 72 atoms): 120 to 172 s each on 16 vCPUs (Intel Xeon)."]}